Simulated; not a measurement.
{"material": "ZrSeS on Mo₀.₂₅W₀.₇₅Se₂", "family": "stacked monolayers of transition-metal dichalcogenides", "design": {"first": "Mo0.25W0.75Se2", "second": "ZrSeS"}, "what": "The band offsets of one monolayer on another. The barrier for an electron is the second sheet's conduction edge less the first's, and for a hole the first's valence edge less the second's. Where a sheet's two faces are of different elements, the one named last faces the other sheet. A polar sheet's free structure may be given either way up. No sheet's stability was tested. Structures are Cartesian, in Å.", "method": "Each free sheet is relaxed in r²SCAN+rVV10 within its structure type, after a rough relaxation in PBEsol. Its band edges against the vacuum are HSE06's, with r²SCAN's shift by spin–orbit coupling. A slightly strained common cell, relaxed in r²SCAN+rVV10, adds the dipole that joining makes. It stands for a twisted or incommensurate stack, on which the spacing and binding depend. The sheets' mixing of states and screening of each other are left out, as are excitons, and an alloy is one ordered cell. All is in VASP, without spin polarisation.", "check_against_measurements": {"summary": "Five measured barriers for electrons, all between dichalcogenides of Mo, W or Pt, were missed by 0.07 eV on average, and the difference between two that share a sheet by 0.13 eV, against 0.29 for predicting no change. Three are differences of excitons' energies that neglect their binding, so are probably too small (Baranowski 2017, Catanzaro 2023, Zhao 2024), one is converted from a valence offset (Li 2021, with Goryca 2019's gaps), and the only one from tunnelling spectra was missed by 0.26 eV (Zhang 2025). No polar sheet, no sheet of Zr, Hf or Pd, and no gap or binding energy was checked.", "properties": {"barrier for electrons": {"bar": "missed, with only five measured junctions and four independent changes, where it asks for six of each (their error in a change was 0.13 eV, against 0.29 for predicting none)", "least_change_taken_as_resolved": "0.3 eV"}}, "failed": {"barrier for holes": "an error in a change of 1.12 eV, against a bar of 0.35 and 1.07 for predicting no change, mostly through three doubtful measurements among nine"}}, "first": {"name": "Mo0.25W0.75Se2", "formula": "MoW3Se8", "structure_type": "trigonal prisms, with the metals ordered in a 2×2 cell", "edges_against_the_facing_vacuum_eV": {"r2SCAN": {"valence": -5.37, "conduction": -3.743}, "HSE06": {"valence": -5.562, "conduction": -3.591}, "HSE06_with_spin_orbit_shift": {"valence": -5.36, "conduction": -3.618}}, "edges_in_this_cell's_zone": ["K", "K"], "gap_eV": 1.741, "least_direct_gap_eV": 1.741, "vacuum_rise_from_far_to_facing_side_eV": -0.0, "before_relaxing": {"symbols": ["Se", "Mo", "Se", "Se", "W", "Se", "Se", "W", "Se", "Se", "W", "Se"], "cell": [[6.7072, 0.0, 0.0], [-3.3536, 5.808606, 0.0], [0.0, 0.0, 17.349461]], "positions": [[-0.0, 1.936202, 7.0], [0.0, 0.0, 8.674731], [-0.0, 1.936202, 10.349461], [-1.6768, 4.840505, 7.0], [-1.6768, 2.904303, 8.674731], [-1.6768, 4.840505, 10.349461], [3.3536, 1.936202, 7.0], [3.3536, 0.0, 8.674731], [3.3536, 1.936202, 10.349461], [1.6768, 4.840505, 7.0], [1.6768, 2.904303, 8.674731], [1.6768, 4.840505, 10.349461]]}, "relaxed": {"symbols": ["Se", "Mo", "Se", "Se", "W", "Se", "Se", "W", "Se", "Se", "W", "Se"], "cell": [[6.612208, 0.0, 0.0], [-3.306104, 5.72634, 0.0], [0.0, 0.0, 17.330514]], "positions": [[-0.0, 1.909514, 7.0], [-0.0, 0.0, 8.665257], [-0.0, 1.909514, 10.330514], [-1.652416, 4.771583, 7.0], [-1.647469, 2.866394, 8.665257], [-1.652416, 4.771583, 10.330514], [3.306104, 1.90878, 7.003111], [-0.0, 5.719893, 8.665257], [3.306104, 1.90878, 10.327403], [1.652416, 4.771583, 7.0], [1.647469, 2.866394, 8.665257], [1.652416, 4.771583, 10.330514]]}}, "second": {"name": "ZrSeS", "formula": "ZrSeS", "structure_type": "octahedra, like CdI₂", "edges_against_the_facing_vacuum_eV": {"r2SCAN": {"valence": -6.17, "conduction": -5.092}, "HSE06": {"valence": -6.421, "conduction": -4.932}, "HSE06_with_spin_orbit_shift": {"valence": -6.305, "conduction": -4.929}}, "edges_in_this_cell's_zone": ["Γ", "M"], "gap_eV": 1.376, "least_direct_gap_eV": 1.981, "vacuum_rise_from_far_to_facing_side_eV": -0.084, "before_relaxing": {"symbols": ["S", "Zr", "Se"], "cell": [[3.6751, 0.0, 0.0], [-1.83755, 3.18273, 0.0], [0.0, 0.0, 17.151943]], "positions": [[-0.0, 2.12182, 7.0], [0.0, 0.0, 8.450097], [1.83755, 1.06091, 10.151943]]}, "relaxed": {"symbols": ["S", "Zr", "Se"], "cell": [[3.73564, 0.0, 0.0], [-1.86782, 3.235159, 0.0], [0.0, 0.0, 17.006284]], "positions": [[-0.0, 2.156773, 7.0], [-0.0, 0.0, 8.38677], [1.86782, 1.078386, 10.006284]]}}, "alignment": "type II, with electrons in ZrSeS and holes in Mo₀.₂₅W₀.₇₅Se₂, 0.53 eV apart", "barriers_from_first_into_second_eV": {"electron": -1.216, "hole": 0.851}, "stack": {"principal_strains": [[0.0093, 0.0093], [-0.009, -0.009]], "spacing_A": 3.396, "rigid_binding_meV_per_A2": 15.62, "rise_of_second_sheet_by_the_dipole_eV": 0.094, "before_relaxing": {"symbols": ["Se", "Mo", "Se", "Se", "W", "Se", "Se", "W", "Se", "Se", "W", "Se", "Se", "Mo", "Se", "Se", "W", "Se", "Se", "W", "Se", "Se", "W", "Se", "Se", "Mo", "Se", "Se", "W", "Se", "Se", "W", "Se", "Se", "W", "Se", "Se", "Mo", "Se", "Se", "W", "Se", "Se", "W", "Se", "Se", "W", "Se", "S", "Zr", "Se", "S", "Zr", "Se", "S", "Zr", "Se", "S", "Zr", "Se", "S", "Zr", "Se", "S", "Zr", "Se", "S", "Zr", "Se", "S", "Zr", "Se", "S", "Zr", "Se", "S", "Zr", "Se", "S", "Zr", "Se", "S", "Zr", "Se", "S", "Zr", "Se"], "cell": [[13.347289, 0.0, 0.0], [-6.673645, 11.559091, 0.0], [0.0, 0.0, 23.675798]], "positions": [[-0.0, 1.927256, 7.0], [0.0, 0.0, 8.665257], [-0.0, 1.927256, 10.330514], [-1.667769, 4.815918, 7.0], [-1.662776, 2.893027, 8.665257], [-1.667769, 4.815918, 10.330514], [3.336822, 1.926515, 7.003111], [-0.0, 5.773039, 8.665257], [3.336822, 1.926515, 10.327403], [1.667769, 4.815918, 7.0], [1.662776, 2.893027, 8.665257], [1.667769, 4.815918, 10.330514], [-3.336822, 7.706802, 7.0], [-3.336822, 5.779546, 8.665257], [-3.336822, 7.706802, 10.330514], [-5.004592, 10.595463, 7.0], [-4.999599, 8.672572, 8.665257], [-5.004592, 10.595463, 10.330514], [-0.0, 7.706061, 7.003111], [-3.336823, 11.552584, 8.665257], [-0.0, 7.706061, 10.327403], [-1.669053, 10.595463, 7.0], [-1.674046, 8.672572, 8.665257], [-1.669053, 10.595463, 10.330514], [6.673644, 1.927256, 7.0], [6.673645, 0.0, 8.665257], [6.673644, 1.927256, 10.330514], [5.005875, 4.815918, 7.0], [5.010868, 2.893027, 8.665257], [5.005875, 4.815918, 10.330514], [10.010467, 1.926515, 7.003111], [6.673644, 5.773039, 8.665257], [10.010467, 1.926515, 10.327403], [8.341414, 4.815918, 7.0], [8.336421, 2.893027, 8.665257], [8.341414, 4.815918, 10.330514], [3.336822, 7.706802, 7.0], [3.336822, 5.779546, 8.665257], [3.336822, 7.706802, 10.330514], [1.669053, 10.595463, 7.0], [1.674046, 8.672572, 8.665257], [1.669053, 10.595463, 10.330514], [6.673644, 7.706061, 7.003111], [3.336822, 11.552584, 8.665257], [6.673644, 7.706061, 10.327403], [5.004591, 10.595463, 7.0], [4.999598, 8.672572, 8.665257], [5.004591, 10.595463, 10.330514], [9.550431, 1.355548, 13.669514], [11.090503, 2.837483, 15.056284], [9.037074, 3.430257, 16.675798], [6.983644, 4.02303, 13.669514], [8.523716, 5.504965, 15.056284], [6.470287, 6.097739, 16.675798], [5.95693, 0.466387, 13.669514], [7.497002, 1.948322, 15.056284], [5.443573, 2.541096, 16.675798], [4.416858, 6.690513, 13.669514], [5.95693, 8.172448, 15.056284], [3.903501, 8.765222, 16.675798], [3.390143, 3.133869, 13.669514], [4.930215, 4.615804, 15.056284], [2.876786, 5.208578, 16.675798], [-4.310216, 11.136317, 13.669514], [3.903501, 1.059161, 15.056284], [1.850072, 1.651935, 16.675798], [1.850071, 9.357995, 13.669514], [3.390143, 10.83993, 15.056284], [1.336715, 11.432705, 16.675798], [0.823357, 5.801352, 13.669514], [2.363429, 7.283287, 15.056284], [0.31, 7.876061, 16.675798], [-0.203358, 2.244708, 13.669514], [1.336714, 3.726643, 15.056284], [-0.716714, 4.319418, 16.675798], [5.443572, 10.247156, 13.669514], [0.31, 0.17, 15.056284], [11.60386, 0.762774, 16.675798], [-1.74343, 8.468835, 13.669514], [-0.203357, 9.95077, 15.056284], [-2.256786, 10.543544, 16.675798], [10.577145, 4.912191, 13.669514], [-1.230072, 6.394126, 15.056284], [-3.283501, 6.9869, 16.675798], [8.010359, 7.579674, 13.669514], [-3.796858, 9.061609, 15.056284], [7.497002, 9.654383, 16.675798]]}, "relaxed": {"symbols": ["Se", "Mo", "Se", "Se", "W", "Se", "Se", "W", "Se", "Se", "W", "Se", "Se", "Mo", "Se", "Se", "W", "Se", "Se", "W", "Se", "Se", "W", "Se", "Se", "Mo", "Se", "Se", "W", "Se", "Se", "W", "Se", "Se", "W", "Se", "Se", "Mo", "Se", "Se", "W", "Se", "Se", "W", "Se", "Se", "W", "Se", "S", "Zr", "Se", "S", "Zr", "Se", "S", "Zr", "Se", "S", "Zr", "Se", "S", "Zr", "Se", "S", "Zr", "Se", "S", "Zr", "Se", "S", "Zr", "Se", "S", "Zr", "Se", "S", "Zr", "Se", "S", "Zr", "Se", "S", "Zr", "Se", "S", "Zr", "Se"], "cell": [[13.347289, 0.0, 0.0], [-6.673645, 11.559091, 0.0], [0.0, 0.0, 23.74355]], "positions": [[0.000615, 1.927902, 7.0], [-0.000539, -0.001278, 8.653], [0.001509, 1.925595, 10.302613], [-1.666528, 4.816367, 7.002107], [-1.660287, 2.894582, 8.654136], [-1.662106, 4.8151, 10.311295], [3.337467, 1.925993, 7.007094], [0.002231, 5.772032, 8.658163], [3.336369, 1.922474, 10.307466], [1.667883, 4.81581, 7.002407], [1.663383, 2.893222, 8.655483], [1.669784, 4.813377, 10.313122], [-3.336419, 7.707202, 7.003463], [-3.335763, 5.779319, 8.658367], [-3.336789, 7.705702, 10.317243], [-5.003852, 10.59399, 7.001456], [-4.999079, 8.670872, 8.657669], [-5.007413, 10.591695, 10.308645], [4.8e-05, 7.706322, 7.008586], [-3.337205, 11.549245, 8.657472], [0.000965, 7.706561, 10.313011], [-1.669677, 10.594531, 7.003627], [-1.675487, 8.67262, 8.659937], [-1.671419, 10.593507, 10.317442], [6.673351, 1.928197, 7.003034], [6.672274, 0.001023, 8.658748], [6.674211, 1.92889, 10.315492], [5.006635, 4.815426, 7.003359], [5.012289, 2.893729, 8.6591], [5.006226, 4.81497, 10.316694], [10.010112, 1.927306, 7.005709], [6.673409, 5.771062, 8.659354], [10.012804, 1.929449, 10.302021], [8.340763, 4.81592, 7.00296], [8.334722, 2.89523, 8.657626], [8.34347, 4.816938, 10.315088], [3.336213, 7.707417, 7.002858], [3.33767, 5.779719, 8.658795], [3.334731, 7.709924, 10.314699], [1.668722, 10.59529, 7.002525], [1.674692, 8.6746, 8.658991], [1.667898, 10.599518, 10.313492], [6.673322, 7.705406, 7.007336], [3.335012, 11.552809, 8.654582], [6.670788, 7.706426, 10.308559], [5.003249, 10.594898, 7.000476], [4.997032, 8.672884, 8.65646], [5.000831, 10.597296, 10.304229], [9.548641, 1.352638, 13.710975], [11.091254, 2.838968, 15.110824], [9.036695, 3.430363, 16.742602], [6.982507, 4.021456, 13.704082], [8.523104, 5.504422, 15.109749], [6.470135, 6.097831, 16.743545], [5.956475, 0.464818, 13.704141], [7.496862, 1.947506, 15.109672], [5.443824, 2.540897, 16.743431], [4.417962, 6.689759, 13.704698], [5.956738, 8.172293, 15.10898], [3.903088, 8.764405, 16.74312], [3.390004, 3.137161, 13.70603], [4.930809, 4.616165, 15.111818], [2.876237, 5.209524, 16.743001], [-4.306324, 11.140074, 13.710817], [3.903653, 1.060137, 15.110654], [1.850687, 1.652376, 16.74355], [1.851365, 9.354239, 13.704658], [3.389807, 10.839978, 15.109791], [1.336412, 11.431626, 16.742551], [0.819495, 5.804148, 13.704678], [2.362867, 7.284227, 15.108428], [0.310378, 7.87654, 16.742916], [-0.204753, 2.246511, 13.715654], [1.337407, 3.727116, 15.11046], [-0.716818, 4.320682, 16.743314], [5.446796, 10.245379, 13.713365], [0.309329, 0.170216, 15.112938], [11.602808, 0.763005, 16.743357], [-1.742624, 8.469219, 13.702398], [-0.203854, 9.950845, 15.109546], [-2.255544, 10.543178, 16.743191], [-2.77458, 4.912611, 13.707963], [-1.230303, 6.394823, 15.109767], [-3.283512, 6.987187, 16.743278], [8.013573, 7.579191, 13.705257], [-3.79629, 9.060502, 15.109133], [7.497831, 9.653966, 16.743096]]}}, "run_times": ["r²SCAN+rVV10 relaxation of a free sheet in VASP, on 5×5 k-points (12 atoms): 1,247 s on 16 vCPUs (Intel Xeon).", "r²SCAN and HSE06 bands of a free sheet in VASP, on 6×6 k-points (12 atoms): 261 s on 60 vCPUs (Intel Xeon).", "r²SCAN bands of a free sheet with spin–orbit coupling in VASP, on 6×6 k-points (12 atoms): 199 s on 60 vCPUs (Intel Xeon).", "r²SCAN+rVV10 relaxation of a free sheet in VASP, on 9×9 k-points (3 atoms): 398 s on 16 vCPUs (AMD EPYC).", "r²SCAN and HSE06 bands of a free sheet in VASP, on 12×12 k-points (3 atoms): 125 s on 16 vCPUs (Intel Xeon).", "r²SCAN bands of a free sheet with spin–orbit coupling in VASP, on 24×24 k-points (3 atoms): 272 s on 16 vCPUs (AMD EPYC).", "r²SCAN+rVV10 search for the stack's spacing in VASP, on 2×2 k-points (87 atoms): 1,264 s on 60 vCPUs (AMD EPYC).", "r²SCAN+rVV10 relaxation of the stack in VASP, on 2×2 k-points (87 atoms): 2,085 s on 60 vCPUs (AMD EPYC).", "r²SCAN+rVV10 energy and dipole of the stack in VASP, on 2×2 k-points (87 atoms): 2,059 s on 60 vCPUs (Intel Xeon).", "r²SCAN+rVV10 energy and dipole of the stack's lower sheet in VASP, on 2×2 k-points (48 atoms): 894 s on 60 vCPUs (AMD EPYC).", "r²SCAN+rVV10 energy and dipole of the stack's upper sheet in VASP, on 2×2 k-points (39 atoms): 651 s on 60 vCPUs (AMD EPYC)."]}